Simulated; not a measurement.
{"subject": "A step of wet etching: the Si–O bond of SiF₃–OSi(OH)₃, attacked in water by H₃O⁺ (hydrolysis), with no further water molecules", "context": "The cluster is a free molecule that stands for one site of SiO₂, with no lattice to hold it. The etchant is met in acid baths. Clusters and etchants are crossed systematically, so this needn't be a workable etch, and one step's rate isn't a film's etch rate.", "cluster_smiles": "O[Si](O)(O)[O:2][Si:1](F)(F)F", "etchant_smiles": "[OH3+:3]", "numbered_atoms": "1 is the centre, 2 leaves it, and 3 or an atom like it attacks. Protons on N, O, S and halogens are free to move, so the names are of the starting forms.", "total_charge": 1, "method": {"search": "A learned potential (OrbMol-v2), with a correction for the solvent that we fitted to DFT, searched at random for the complexes, intermediates and saddles, with protons passing directly or by way of the other molecules. It kept only paths on which the named etchant breaks the named bond, though a water may bind the centre too, and which leave the cluster's other bonds whole. So an attack by another of the molecules, on another bond or on a capping group may be faster. Most of that search ran on a quicker network that we taught to copy the potential, which then refined the lowest. All structures are closed shells, so no path by way of radicals, or of the solid's own electrons and holes, was searched.", "structures_and_vibrations": "B3LYP-D4 in PySCF, in a C-PCM continuum of water with SMD's radii (but at least 2 Å for metals), then converged the lowest candidates, followed each saddle downhill to both its ends by relaxations in short steps, and gave the vibrations, by differences of its forces. Its basis is def2-SVP on H to F, and def2-TZVP on heavier atoms without the main groups' f functions, with diffuse functions on N, chalcogens and halogens. Every structure, vibration and energy here is from DFT or beyond. ", "energies": "Final energies are single points by PySCF, in the def2-TZVPD basis with density fitting, in SMD's continuum of water at 25 °C, with SMD18's radii for Br and I and at least 2 Å for each metal. Elements past Kr have def2's scalar-relativistic core potentials, and there is no other relativity, no spin–orbit coupling and no counterpoise correction. The second continuum is C-PCM, with 1.2 times the van der Waals radii (1.32 Å for H, and at least 2.4 Å for metals) and no surface tensions. The values in a vacuum are on the same structures. There most ions with two or more negative charges don't bind their last electrons, which only the basis holds in. CCSD(T) is a composite estimate of its basis limit in a vacuum, with ωB97M-V's solvation energy added: Hartree–Fock in quadruple zeta, MP2's correlation extrapolated from triple and quadruple zeta (both by PySCF), and Psi4's DLPNO-CCSD(T) less its local MP2 in triple zeta, with its normal cut-offs, but for a tight one on pairs and looser ones on triples. The bases are jun-cc-pV(n+d)Z for H, B to F and Al to Cl, cc-pwCVnZ for the d block, and aug-cc-pwCVnZ less its highest diffuse shell for the heavier p block, with core potentials from Cu on. The d block's outer cores and the heavier p block's d shells are correlated, and other cores are frozen. On 14 small reactions of ours, the local approximation was 0.014 eV (0.6% of their mean size) from canonical CCSD(T) on average, and at most 0.04 eV (3%), and bound every complex a little too weakly.", "charges_and_bond_orders": "Charges, Wiberg's bond orders (both in intrinsic atomic orbitals) and frontier levels are ωB97M-V's in SMD. Atoms are numbered by their lines in that point's own structure, and angles are in degrees.", "free_energies": "A free energy adds to each method's energy the zero-point and thermal terms of a rigid rotor and harmonic oscillator, with Grimme's free-rotor entropy for soft modes, at 1 mol/L. Each state is the lowest arrangement that was found for it, with no symmetry number or entropy of conformers, so values are for one bond. Changes of conformer and of hydrogen bonds, the moves of protons away from an intermediate's centre or within the reactants' and products' complexes, and a metal's uptake of water are all taken to be fast.", "barriers_and_rates": "The barrier is the largest rise in free energy along the path, from the separate reactants, their complex, or any intermediate that is reached before that rise's top. B3LYP-D4, with estimated thermal terms, judges which minima off the path are so reached. But where such a minimum seemed deep enough to raise the barrier, and its way in lay within about 30 kJ/mol of that top, ωB97M-V at 25 °C settles it for all methods. Every method's barrier is along the path that is lowest by ωB97M-V, which needn't be its own lowest. Rates are Eyring's, with no tunnelling or recrossing. The continuum is that of pure water at 25 °C at every temperature, which is a rough stand-in for a hot or concentrated bath, and its own entropy is counted in the energy. Bringing molecules together costs a gas's entropy here, so a barrier from the separate reactants probably grows too fast with temperature, by roughly 15 kJ/mol in 100 K, and these rates give no reliable activation energy."}, "known_errors": "These calculations missed their check against measurements, in every method. On 31 measured rates of molecules in water, ωB97M-V's barriers are 13 kJ/mol (17%) off on average, which is over a hundredfold in rate. It orders 49 of 53 clearly different pairs of molecules' rates rightly, but its differences are about as far off as the measured ones are large. Against 19 etch rates of Si, Ge and their compounds, each taken as one site's barrier, it's 27 kJ/mol (30%) off, and orders only 16 of 21 clear pairs rightly, so it doesn't predict selectivities. Its 22 activation energies are 30 kJ/mol (51%) too low on average. No molecule tested an oxidation, fluoride's attack on Si, or any bond of Si or Ge but Si–O, and nothing tested HfO₂, ZrO₂, a low-k film or any III–V compound but AlN. For Si–O bonds, ωB97M-V's barriers are 13 kJ/mol (19%) too high on average for four methylsiloxanes with H₃O⁺ and OH⁻, but 30 (30%) too low against six etch rates of silica. The continuum alone hydrates a small ion too weakly, so with few waters the separate reactants lie too high, by tens of kJ/mol where there are none, and the levels above them are too low. The barrier can still be much higher, with so little water to carry a proton or hydrate the group that leaves. Water's own path also runs in such a bath, so a barrier above water's doesn't mean that this etchant slows the step. In our own tests, three new searches in place of the one, with an earlier and less thorough way of following them up, moved 102 barriers by 4 kJ/mol (6%) on average, 13 of them by over 10, and by at most 26. Converging and vibrating the structures again in a triple-zeta basis on every atom moved 21 smaller cases' barriers by 1.2 kJ/mol (1.4%) on average, and by at most 4. The forces leave out the grid's response. Adding it, on a finer grid, moved 34 structures' free energies by 0.3 kJ/mol on average (0.4% of a typical barrier), and by at most 3.", "separate_reactants": {"about": "The zero of every level is the cluster alone at 1 mol/L, and the etchant together with its waters at 1 mol/L, each in the continuum.", "cluster": {"centre": "Si6", "centre's_charge": 2.16, "centre's_neighbours": [{"atoms": "Si6–O5", "group": "O(Si), which leaves", "length_ang": 1.58, "bond_order": 0.79, "charge": -1.03, "hydrogen_bonds_accepted": 0}, {"atoms": "Si6–F7", "group": "F", "length_ang": 1.584, "bond_order": 0.66, "charge": -0.57, "hydrogen_bonds_accepted": 0, "angle_from_the_leaving_atom": 112}, {"atoms": "Si6–F8", "group": "F", "length_ang": 1.582, "bond_order": 0.67, "charge": -0.57, "hydrogen_bonds_accepted": 0, "angle_from_the_leaving_atom": 111}, {"atoms": "Si6–F9", "group": "F", "length_ang": 1.584, "bond_order": 0.66, "charge": -0.57, "hydrogen_bonds_accepted": 0, "angle_from_the_leaving_atom": 112}], "highest_filled_eV": -11.769, "lowest_empty_eV": 0.443, "imaginary_modes_counted_as_real_per_cm": ["36i"]}, "etchant_with_its_waters": {"molecules": "H₃O⁺", "highest_filled_eV": -15.674}}, "mechanism": "associative: the centre takes a new group, and the bond breaks afterwards", "lowest_path_found": [{"point": "the reactants' complex", "molecules": "Si₂H₃O₄F₃ + H₃O⁺", "free_energy_at_25_C_kJ_per_mol": {"ωB97M-V": 7.0, "PBE0-D3(BJ)": -0.4, "r²SCAN-D4": 2.0, "LC-ωPBE-D3(BJ)": 3.4, "CCSD(T)": 9.8, "ωB97M-V in C-PCM": 2.1}, "energy_without_thermal_terms_by_ωB97M-V_kJ_per_mol": -33.4, "centre": "Si6", "centre's_charge": 2.17, "centre's_neighbours": [{"atoms": "Si6–O5", "group": "O(Si), which leaves", "length_ang": 1.579, "bond_order": 0.78, "charge": -1.02, "hydrogen_bonds_accepted": 0}, {"atoms": "Si6–F7", "group": "F", "length_ang": 1.582, "bond_order": 0.67, "charge": -0.56, "hydrogen_bonds_accepted": 0, "angle_from_the_leaving_atom": 111}, {"atoms": "Si6–F8", "group": "F", "length_ang": 1.581, "bond_order": 0.67, "charge": -0.56, "hydrogen_bonds_accepted": 0, "angle_from_the_leaving_atom": 111}, {"atoms": "Si6–F9", "group": "F", "length_ang": 1.582, "bond_order": 0.67, "charge": -0.56, "hydrogen_bonds_accepted": 0, "angle_from_the_leaving_atom": 112}]}, {"point": "saddle 1", "what": "Between the two ends of its descents, Si6–O10 forms and H16 moves from O10 to O5.", "unstable_mode_per_cm": "141i", "that_mode_mostly_changes": ["Si6–O10", "O10–H16"], "free_energy_at_25_C_kJ_per_mol": {"ωB97M-V": 109.7, "PBE0-D3(BJ)": 110.6, "r²SCAN-D4": 108.7, "LC-ωPBE-D3(BJ)": 113.1, "CCSD(T)": 117.0, "ωB97M-V in C-PCM": 89.9}, "energy_without_thermal_terms_by_ωB97M-V_kJ_per_mol": 71.0, "centre": "Si6", "centre's_charge": 2.15, "centre's_neighbours": [{"atoms": "Si6–O5", "group": "OH(Si), which leaves", "length_ang": 1.693, "bond_order": 0.58, "charge": -0.83, "hydrogen_bonds_accepted": 0}, {"atoms": "Si6–F7", "group": "F", "length_ang": 1.569, "bond_order": 0.69, "charge": -0.54, "hydrogen_bonds_accepted": 0, "angle_from_the_leaving_atom": 114}, {"atoms": "Si6–F8", "group": "F", "length_ang": 1.582, "bond_order": 0.66, "charge": -0.56, "hydrogen_bonds_accepted": 0, "angle_from_the_leaving_atom": 100}, {"atoms": "Si6–F9", "group": "F", "length_ang": 1.569, "bond_order": 0.7, "charge": -0.54, "hydrogen_bonds_accepted": 0, "angle_from_the_leaving_atom": 114}, {"atoms": "Si6–O10", "group": "OH₂", "length_ang": 2.441, "bond_order": 0.15, "charge": -0.72, "hydrogen_bonds_accepted": 0, "angle_from_the_leaving_atom": 69}], "other_changing_bonds": [{"atoms": "O10–H16", "length_ang": 1.717, "bond_order": 0.1}]}, {"point": "intermediate 1", "what": "an adduct", "molecules": "Si₂H₆O₅F₃⁺", "free_energy_at_25_C_kJ_per_mol": {"ωB97M-V": 69.0, "PBE0-D3(BJ)": 71.2, "r²SCAN-D4": 68.0, "LC-ωPBE-D3(BJ)": 69.9, "CCSD(T)": 75.3, "ωB97M-V in C-PCM": 55.5}, "energy_without_thermal_terms_by_ωB97M-V_kJ_per_mol": 21.9, "centre": "Si6", "centre's_charge": 2.1, "centre's_neighbours": [{"atoms": "Si6–O5", "group": "OH(Si), which leaves", "length_ang": 1.833, "bond_order": 0.45, "charge": -0.81, "hydrogen_bonds_accepted": 0}, {"atoms": "Si6–F7", "group": "F", "length_ang": 1.594, "bond_order": 0.64, "charge": -0.57, "hydrogen_bonds_accepted": 0, "angle_from_the_leaving_atom": 89}, {"atoms": "Si6–F8", "group": "F", "length_ang": 1.594, "bond_order": 0.64, "charge": -0.56, "hydrogen_bonds_accepted": 0, "angle_from_the_leaving_atom": 89}, {"atoms": "Si6–F9", "group": "F", "length_ang": 1.589, "bond_order": 0.65, "charge": -0.56, "hydrogen_bonds_accepted": 0, "angle_from_the_leaving_atom": 93}, {"atoms": "Si6–O10", "group": "OH₂", "length_ang": 1.834, "bond_order": 0.45, "charge": -0.66, "hydrogen_bonds_accepted": 0, "angle_from_the_leaving_atom": 173}]}, {"point": "saddle 2", "what": "Between the two ends of its descents, Si6–O5 breaks and H16 moves from O10 to O4.", "unstable_mode_per_cm": "255i", "that_mode_mostly_changes": ["O4–H16", "O10–H16"], "free_energy_at_25_C_kJ_per_mol": {"ωB97M-V": 77.3, "PBE0-D3(BJ)": 72.7, "r²SCAN-D4": 69.6, "LC-ωPBE-D3(BJ)": 75.1, "CCSD(T)": 87.4, "ωB97M-V in C-PCM": 62.4}, "energy_without_thermal_terms_by_ωB97M-V_kJ_per_mol": 40.5, "centre": "Si6", "centre's_charge": 2.12, "centre's_neighbours": [{"atoms": "Si6–O5", "group": "OH(Si), which leaves", "length_ang": 2.151, "bond_order": 0.26, "charge": -0.84, "hydrogen_bonds_accepted": 0}, {"atoms": "Si6–F7", "group": "F", "length_ang": 1.586, "bond_order": 0.66, "charge": -0.56, "hydrogen_bonds_accepted": 0, "angle_from_the_leaving_atom": 81}, {"atoms": "Si6–F8", "group": "F", "length_ang": 1.609, "bond_order": 0.62, "charge": -0.59, "hydrogen_bonds_accepted": 0, "angle_from_the_leaving_atom": 176}, {"atoms": "Si6–F9", "group": "F", "length_ang": 1.585, "bond_order": 0.67, "charge": -0.56, "hydrogen_bonds_accepted": 0, "angle_from_the_leaving_atom": 83}, {"atoms": "Si6–O10", "group": "OH₂", "length_ang": 1.68, "bond_order": 0.62, "charge": -0.73, "hydrogen_bonds_accepted": 0, "angle_from_the_leaving_atom": 81}], "other_changing_bonds": [{"atoms": "O4–H16", "length_ang": 1.281, "bond_order": 0.33}, {"atoms": "O10–H16", "length_ang": 1.14, "bond_order": 0.47}]}, {"point": "the products' complex", "molecules": "SiH₅O₄⁺ + SiHOF₃", "free_energy_at_25_C_kJ_per_mol": {"ωB97M-V": 53.2, "PBE0-D3(BJ)": 49.3, "r²SCAN-D4": 49.4, "LC-ωPBE-D3(BJ)": 53.1, "CCSD(T)": 57.7, "ωB97M-V in C-PCM": 37.8}, "energy_without_thermal_terms_by_ωB97M-V_kJ_per_mol": 18.9, "centre": "Si6", "centre's_charge": 2.16, "centre's_neighbours": [{"atoms": "Si6–O5", "group": "OH(Si), which leaves", "length_ang": 3.099, "bond_order": 0.03, "charge": -0.89, "hydrogen_bonds_accepted": 0}, {"atoms": "Si6–F7", "group": "F", "length_ang": 1.575, "bond_order": 0.67, "charge": -0.56, "hydrogen_bonds_accepted": 0}, {"atoms": "Si6–F8", "group": "F", "length_ang": 1.578, "bond_order": 0.67, "charge": -0.56, "hydrogen_bonds_accepted": 0}, {"atoms": "Si6–F9", "group": "F", "length_ang": 1.581, "bond_order": 0.67, "charge": -0.56, "hydrogen_bonds_accepted": 0}, {"atoms": "Si6–O10", "group": "OH", "length_ang": 1.617, "bond_order": 0.74, "charge": -0.85, "hydrogen_bonds_accepted": 1}]}], "barrier": {"at_25_C_kJ_per_mol": {"ωB97M-V": 109.7, "PBE0-D3(BJ)": 111.0, "r²SCAN-D4": 108.7, "LC-ωPBE-D3(BJ)": 113.1, "CCSD(T)": 117.0, "ωB97M-V in C-PCM": 89.9}, "range_over_the_methods_kJ_per_mol": 27.1, "that_range_as_percent_of_ωB97M-V's_barrier": 25, "by_ωB97M-V_it_runs": "from the separate reactants to saddle 1", "its_parts_by_ωB97M-V_kJ_per_mol": {"energy_in_a_vacuum": -91.3, "the_continuum": 162.3, "zero_point_energy": 0.8, "thermal_enthalpy": -1.4, "minus_T_times_entropy": 39.2}, "the_same_rise_by_the_structures'_B3LYP-D4_kJ_per_mol": 114.1}, "rates": [{"celsius": 25, "barrier_by_ωB97M-V_kJ_per_mol": 109.7, "log10_of_the_rate_per_second_with_1_mol_per_L_of_etchant": {"ωB97M-V": -6.4, "PBE0-D3(BJ)": -6.7, "r²SCAN-D4": -6.2, "LC-ωPBE-D3(BJ)": -7.0, "CCSD(T)": -7.7, "ωB97M-V in C-PCM": -3.0}, "log10_of_the_dilute_rate_constant_from_the_separate_reactants_by_ωB97M-V_L_per_mol_s": -6.4}, {"celsius": 80, "barrier_by_ωB97M-V_kJ_per_mol": 116.8, "log10_of_the_rate_per_second_with_1_mol_per_L_of_etchant": {"ωB97M-V": -4.4, "PBE0-D3(BJ)": -4.5, "r²SCAN-D4": -4.3, "LC-ωPBE-D3(BJ)": -4.9, "CCSD(T)": -5.5, "ωB97M-V in C-PCM": -1.5}}, {"celsius": 160, "barrier_by_ωB97M-V_kJ_per_mol": 126.8, "log10_of_the_rate_per_second_with_1_mol_per_L_of_etchant": {"ωB97M-V": -2.3, "PBE0-D3(BJ)": -2.4, "r²SCAN-D4": -2.2, "LC-ωPBE-D3(BJ)": -2.7, "CCSD(T)": -3.2, "ωB97M-V in C-PCM": 0.1}}], "net_reaction": {"about": "That bond's reaction with the neutral reagent, between separate molecules in the continuum with no explicit water, each at 1 mol/L but for water, which is pure. Against eight measured equilibria, ωB97M-V's net reactions are 28 kJ/mol (109%) too favourable for the four in which HF replaces a borate's OH, and 6 (47%) off on average for the rest.", "smiles": "O + O[Si](O)(O)O[Si](F)(F)F >> O[Si](F)(F)F + O[Si](O)(O)O", "free_energy_at_25_C_kJ_per_mol": {"ωB97M-V": -0.7, "PBE0-D3(BJ)": -0.2, "r²SCAN-D4": -0.9, "LC-ωPBE-D3(BJ)": 1.0, "CCSD(T)": 1.4, "ωB97M-V in C-PCM": 0.6}, "energy_without_thermal_terms_by_ωB97M-V_kJ_per_mol": 16.5}, "starts_in_the_search": 13917, "series": ["Si–OSi(OH)₃, with OH or F on the centre, in which what changes is the number of F groups on the centre", "SiF–OSi(OH)₃, with F or OSi(OH)₃ on the centre, in which what changes is the number of OSi(OH)₃ groups on the centre", "SiF₃ bound to another Si through O, in which what changes is the group that leaves", "SiF₃ bound to a glass's dopant through O, in which what changes is the group that leaves", "MF₃–OM(OH)₃, in which what changes is the element M", "MF₃–OSi(OH)₃, in which what changes is the element M", "SiF₃–OSi(OH)₃ with each etchant"], "structures_ang": {"the separate cluster": ["O -0.281 1.280 1.276", "Si -0.908 -0.029 0.536", "O -2.305 0.234 -0.246", "O -1.263 -1.268 1.523", "O 0.275 -0.456 -0.522", "Si 1.671 -0.263 -1.237", "F 1.926 1.240 -1.670", "F 1.758 -1.148 -2.545", "F 2.882 -0.685 -0.307", "H -0.795 1.749 1.951", "H -2.367 0.950 -0.896", "H -0.592 -1.604 2.136"], "the reactants' complex": ["O 0.124 -2.660 0.702", "Si 0.633 -1.136 0.528", "O 1.944 -0.909 1.445", "O 1.033 -0.740 -1.023", "O -0.562 -0.082 0.868", "Si -1.425 1.203 1.178", "F -2.471 1.487 0.026", "F -2.242 1.040 2.522", "F -0.527 2.498 1.323", "O 0.212 1.185 -2.421", "H -0.702 -2.967 0.297", "H 1.993 -1.274 2.343", "H 1.706 -1.250 -1.504", "H 0.547 0.389 -1.831", "H 0.502 2.028 -2.016", "H -0.766 1.187 -2.437"], "saddle 1": ["O 2.486 -0.756 0.301", "Si 1.008 -1.318 0.048", "O 0.492 -2.257 1.236", "O 0.612 -1.872 -1.400", "O 0.007 0.151 0.078", "Si -1.648 0.431 -0.143", "F -2.369 1.034 1.114", "F -2.168 -1.060 -0.239", "F -2.017 1.085 -1.519", "O -0.427 2.534 0.074", "H 3.012 -0.304 -0.379", "H 0.774 -2.149 2.158", "H 0.713 -2.801 -1.664", "H -0.330 3.116 -0.698", "H -0.587 3.111 0.840", "H 0.441 1.056 0.194"], "intermediate 1": ["O -1.578 -2.718 -0.339", "Si -1.166 -1.214 -0.734", "O -0.858 -1.263 -2.313", "O -2.086 -0.002 -0.207", "O 0.285 -0.872 0.146", "Si 1.037 0.732 0.615", "F 2.404 -0.033 0.911", "F 0.564 1.342 -0.779", "F 0.065 0.926 1.857", "O 1.928 2.305 0.925", "H -1.907 -2.939 0.547", "H -0.626 -0.461 -2.807", "H -2.890 0.275 -0.673", "H 2.501 2.410 1.710", "H 0.810 -1.656 0.412", "H 1.517 3.170 0.728"], "saddle 2": ["O -1.565 1.331 -1.382", "Si -1.159 -0.123 -0.833", "O -2.290 -1.259 -0.908", "O 0.286 -0.507 -1.560", "O -0.586 -0.159 0.735", "Si 1.298 0.343 1.643", "F 0.691 -0.568 2.791", "F 2.743 0.627 2.291", "F 0.756 1.827 1.519", "O 1.874 -0.360 0.229", "H -2.447 1.714 -1.245", "H -2.988 -1.255 -1.583", "H 0.516 -0.281 -2.479", "H -1.212 -0.431 1.432", "H 2.837 -0.412 0.063", "H 1.247 -0.488 -0.714"], "the products' complex": ["O 0.561 2.172 1.855", "Si 0.047 0.671 1.604", "O 1.275 -0.212 0.768", "O -0.145 0.050 3.074", "O -1.108 0.420 0.510", "Si -0.598 -0.546 -2.391", "F -0.433 1.019 -2.328", "F -2.072 -0.935 -1.983", "F -0.416 -1.002 -3.894", "O 0.536 -1.220 -1.457", "H 0.714 2.786 1.120", "H 2.221 -0.247 1.005", "H -0.462 -0.858 3.201", "H 0.832 -2.141 -1.578", "H -2.026 0.709 0.626", "H 1.074 -0.665 -0.130"]}, "run_times": ["search by a learned potential (OrbMol-v2) plus a model of solvation, 2 runs (12 to 16 atoms): 83 to 757 s each on 16 vCPUs (Intel Xeon).", "convergence of saddles, with the descents to their ends, by B3LYP-D4 in C-PCM water, in PySCF, 2 runs (16 atoms): 325 to 332 s each on 8 vCPUs (AMD EPYC, Intel Xeon).", "relaxation of the lowest candidates by B3LYP-D4 in C-PCM water, in PySCF, 3 runs (16 atoms): 301 to 359 s each on 8 vCPUs (AMD EPYC).", "vibrations by B3LYP-D4 in C-PCM water, in PySCF, 6 runs (12 to 16 atoms): 113 to 249 s each on 16 vCPUs (AMD EPYC, Intel Xeon).", "relaxation of the lowest candidates by B3LYP-D4 in C-PCM water, in PySCF, 5 runs (3 to 12 atoms): 15 to 435 s each on 4 vCPUs (AMD EPYC).", "search by a learned potential (OrbMol-v2) plus a model of solvation, 4 runs (3 to 9 atoms): 10 to 208 s each on 4 vCPUs (AMD EPYC).", "vibrations by B3LYP-D4 in C-PCM water, in PySCF, 4 runs (3 to 9 atoms): 7 to 62 s each on 4 vCPUs (AMD EPYC, Intel Xeon).", "def2-TZVPD single points in PySCF, in four functionals in SMD water, and in ωB97M-V also in C-PCM and a vacuum, 10 runs (3 to 16 atoms): 18 to 431 s each on 4 vCPUs (AMD EPYC, Intel Xeon)."]}